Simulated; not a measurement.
{"formula": "Ti2Ni9Zn", "space_group": "P4/mmm", "property": "magnetocrystalline anisotropy and orbital moments", "method": {"name": "r²SCAN with spin–orbit coupling, in the projected form, by second variation, summed by tetrahedra, without the spins' canting", "program": "dft", "known_error": "On 20 ferromagnetic metals in our tests, given their measured structures and orders, it had the measured easy direction for 16 and the anisotropy constant within a factor of two for 10, but another order can reverse its sign. r²SCAN has no unique form for spins that can tilt. On 60 random magnets with small cells, in the DFT code but with smearing, older PAW data and coarser k-meshes, the spin–orbit part in its multicollinear form, which we trust less, differed from the projected form's by a median of 21%, and had the other sign for 6."}, "notes": ["These values belong to the calculated collinear order, which may well not be the real one, and another order would have others.", "The anisotropy is for 0 K, and includes the dipolar energy. We haven't tested the orbital moments against measurements.", "An element's sites are numbered as they come in the structure.", "The remaining notes are on the crystal's structure and ground state.", "r²SCAN can give a metal moments that are too large, or that the real one lacks, and can choose the wrong order."], "caution": "Some of these results are doubtful; see the notes after them.", "structure": {"cell": {"a": 3.564, "c": 10.631}, "sites": [["Ti", "2g", 0, 0, 0.329], ["Ni", "1c", 0.5, 0.5, 0], ["Ni", "2e", 0, 0.5, 0.5], ["Ni", "2h", 0.5, 0.5, 0.3326], ["Ni", "4i", 0, 0.5, 0.1644], ["Zn", "1a", 0, 0, 0]], "relaxed_in": "r²SCAN", "starting_structure": "a calculated one from the Alexandria database"}, "values": {"anisotropy_constant_MJ_per_m3": 0.028, "anisotropy_energy_meV_per_magnetic_atom": 0.0048, "easy_axis": "c", "direction_is_clear_of_the_k_point_error": false, "spin_magnetisation_T": 0.12, "orbital_moments_μB": {"spins along c": {"Ti": -0.002, "Ni1": 0.034, "Ni2": 0.002, "Ni3": 0.005, "Ni4": 0.018}, "spins along a": {"Ti": -0.001, "Ni1": 0.045, "Ni2": 0.003, "Ni3": 0.004, "Ni4": 0.015}}}, "ground_state": {"method": "r²SCAN", "program": "dft", "energy_above_hull_meV_per_atom": 0, "magnetic_order": "ferromagnetic", "kind_of_order_is_decided_in_this_method": false}, "notes_on_the_results": {"notes": ["Spin–orbit coupling is added to the collinear state by second variation. In r²SCAN the spin moments within atomic spheres are Ti −0.10, Ni1 0.52, Ni2 0.04, Ni3 0.07, Ni4 0.28 μB.", "The easy axis comes out as c. Spins at right angles to it, along a, cost 0.0048 meV per magnetic atom more, so K = 0.0285 MJ/m³, to within about 0.0272 from the k-points and how they are summed. K is too near its error, so which direction is easier isn't settled.", "In meV per magnetic atom, the energy along a less that along c is made of +0.0039 from spin–orbit coupling in second variation with smearing, +0.0015 from removing the smearing and −0.0007 from the dipolar fields between the atoms (without a sample's shape). Half the change in each element's spin–orbit energy is Ti +0.0010, Ni +0.0030, Zn −0.0001. That splits what two elements cause together equally between them, and would add up to the first part if second order were exact.", "Orbital moments are means over a site's atoms, projected on orthogonalised (Löwdin) atomic orbitals, in second variation, and positive where parallel to the atom's spin.", "The anisotropy field 2|K|/M would be 0.62 T and the hardness 1.63, but no field, magnetic hardness or energy product is given as a value, since K's sign isn't settled.", "The dipolar part is summed over the spin density of the run without spin–orbit coupling. It leaves out each atom's field on itself, taking an atom to be all the points that lie nearest to it.", "In its projected form, r²SCAN sees the spin density only along the direction that is being tested, so a tilt of the spins away from that direction has no exchange field. Symmetry lets the spins cant when they lie along some of these directions. The projected form leaves out the energy of that canting, which can exceed the whole anisotropy, and reverse its sign.", "The finest k-mesh has 2,304 points. The directions' energies are summed on it by tetrahedra, which have no smearing but converge more slowly with the k-mesh. The density, the spin and orbital moments and the elements' shares have a Gaussian smearing of 0.1 eV. The PAW data and the cutoff, of 528 eV, are the defaults of the DFT code.", "The remaining notes are on the crystal's structure and ground state.", "The magnetic order is undecided, since the lowest states are too close to rank with confidence."]}, "run_times": {"this_property": ["r²SCAN single point (12 atoms, 288 k-points, spin-polarised): 59 s on 4 vCPUs (Intel Xeon).", "NumPy and SciPy, dipolar sum over the spin density: 9 s on 4 vCPUs (Intel Xeon).", "r²SCAN single point with force-theorem magnetic anisotropy, continued from the converged state (12 atoms, 288 k-points, 2,304-point k-mesh for the non-self-consistent bands, spin-polarised): 7.0 min on 4 vCPUs (Intel Xeon).", "Together these used 33 vCPU-minutes."]}}